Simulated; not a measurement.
{"formula": "CsK4I5", "space_group": "Immm", "property": "effective masses", "method": {"name": "r²SCAN+rVV10 without spin–orbit coupling or phonons, as the bare bands' conductivity masses, averaged over each edge's carriers at 300 K", "program": "The DFT code and BoltzTraP2 26.3.1", "known_error": "In our tests against HSE06 with spin–orbit coupling, r²SCAN's mean masses were 8% off for the electrons of 12 semiconductors and 13% off for the holes of nine, which were mostly too light."}, "notes": ["A carrier's mass is the harmonic mean over directions.", "The distance to the next band is the least at one k-point, among the states within 0.1 eV of the edge.", "Spin–orbit coupling on its heavy atoms can change the masses markedly.", "The remaining notes are on the crystal's structure and ground state.", "The gap of a halide in r²SCAN+rVV10 is typically 25 to 35% too narrow, by our tests.", "With spin–orbit coupling a gap in r²SCAN+rVV10 is usually too narrow, so it needn't be nearer the real one than the gap without."], "structure": {"cell": {"a": 5.022, "b": 7.202, "c": 25.351}, "sites": [["Cs", "2a", 0, 0, 0], ["K", "4i", 0, 0, 0.2054], ["K", "4i", 0, 0, 0.3986], ["I", "2d", 0.5, 0, 0.5], ["I", "4j", 0.5, 0, 0.1106], ["I", "4j", 0.5, 0, 0.302]], "relaxed_in": "r²SCAN+rVV10", "starting_structure": "a calculated one from the Alexandria database"}, "values": {"electron_mass_mₑ": 0.35, "electron_masses_by_direction_mₑ": {"along a": 0.35, "along b": 0.35, "along c": 0.36}, "electron_density_of_states_mass_mₑ": 0.35, "effective_density_of_conduction_states_at_300_K_per_cm3": 5.1e+18, "conduction_bottom_at": "Γ", "distance_to_the_next_conduction_band_eV": 0.63, "hole_mass_mₑ": 2.7, "hole_masses_by_direction_mₑ": {"along a": 2.5, "along b": 2.6, "along c": 3.1}, "hole_density_of_states_mass_mₑ": 3.7, "effective_density_of_valence_states_at_300_K_per_cm3": 1.8e+20, "valence_top_at": "Γ", "distance_to_the_next_valence_band_eV": 0.0}, "ground_state": {"method": "r²SCAN+rVV10", "program": "dft", "energy_above_hull_meV_per_atom": 21, "magnetic_order": "none"}, "run_times": {"this_property": ["r²SCAN+rVV10 single point with band energies, 6 runs (10 atoms, 25 k-points): from 4 s (bands at 32 k-points) to 24 s (bands at 320 k-points) on 16 vCPUs, summing to 71 s.", "BoltzTraP2, band interpolation and Boltzmann transport (10 atoms, 12 bands, 379 irreducible k-points): 10 s on 4 vCPUs (Intel Xeon).", "Together these used 20 vCPU-minutes."]}}